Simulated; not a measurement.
{"formula": "CuBr2", "space_group": "C2/m", "property": "Bader charges", "method": {"name": "r²SCAN+U+rVV10 (U = 3 eV on Cu), with Bader's analysis of the density", "program": "our DFT code", "known_error": "In our tests on over 100 crystals, our DFT code's and VASP's mean charges of an element differed by 0.01 e in the median, and by about 0.3 e at most, in perchlorates, where our DFT code's match a calculation with all the electrons."}, "notes": ["A Bader charge is not an oxidation state: in a salt it's usually smaller, and in an alloy it also counts how the atoms share the space.", "Our own script averages the atoms' charges, and gives any maximum of the density on a bond between two like atoms of a non-metal or metalloid to those atoms.", "The remaining notes are on the crystal's structure and ground state.", "A non-collinear magnetic order, of which none was calculated, may be lower.", "In our tests on five chlorides and bromides, the gap in r²SCAN with a U was up to 1.5 eV too narrow.", "r²SCAN+U+rVV10 can choose the wrong magnetic order, or give one to a crystal that really has none."], "caution": "The crystal's structure or ground state is in some doubt; see the notes after the results.", "structure": {"cell": {"a": 7.066, "b": 3.479, "c": 6.967, "beta": 118.8}, "sites": [["Cu", "2a", 0, 0, 0], ["Br", "4i", 0.269, 0, 0.7595]], "relaxed_in": "r²SCAN+U+rVV10 (U = 3 eV on Cu)", "starting_structure": "a measured one from the Crystallography Open Database"}, "values": {"mean_charges_e": {"Cu": 0.81, "Br": -0.4}, "mean_basin_volumes_Å3": {"Cu": 12.1, "Br": 31.5}}, "ground_state": {"method": "r²SCAN+U+rVV10", "program": "our DFT code", "energy_above_hull_meV_per_atom": 0, "magnetic_order": "antiferromagnetic"}, "notes_on_the_results": {"notes": ["The remaining notes are on the crystal's structure and ground state.", "Learned potentials relaxed some other structures of this formula and put them higher, and DFT didn't calculate them, so one may still be lower.", "In its magnetic order, a distortion strains the crystal by up to 0.2% and shifts atoms by up to 0.01 Å, which is averaged out in the structure that is given."]}, "run_times": {"this_property": ["Our DFT code, r²SCAN+U+rVV10 single point with Bader charges (12 atoms, 200 k-points, spin-polarised): 40 s on 16 vCPUs (AMD EPYC)."]}}